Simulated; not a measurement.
{"formula": "C4H12Cu2F4N2O4", "space_group": "C2/c", "property": "refractive index and optical absorption", "method": {"name": "r²SCAN+rVV10 by independent particles, moved to HSE06's gap, without excitons, local fields, phonons or spin–orbit coupling", "program": "dft", "known_error": "We have no test on magnets, and in our tests on 54 other crystals with direct gaps over 1.2 eV, it missed the refractive index measured below the gap by 3% on average."}, "notes": ["The onsets share the error of HSE06's gap. In our tests on nine magnetic oxides of copper, HSE06's gap was always wider than the measured one, by 1.4 eV on average.", "Coordinates of k are in the reciprocal axes of the conventional cell.", "The remaining notes are on the crystal's structure and ground state.", "r²SCAN binds monovalent Cu in oxides too weakly against divalent Cu and the metal, by about 0.1 eV for each Cu atom in our test against measurement. So it makes Cu₂O unstable against CuO and Cu, though the real one is stable.", "Without a U, the gap in r²SCAN+rVV10 of a compound with moments on an open d shell can be several times too narrow.", "r²SCAN+rVV10 can choose the wrong magnetic order, or give one to a crystal that really has none."], "caution": "Some of these results are doubtful; see the notes after them.", "structure": {"cell": {"a": 20.537, "b": 7.503, "c": 6.484, "beta": 95.35}, "sites": [["N", "8f", 0.1848, 0.248, 0.42], ["H", "8f", 0.0408, 0.148, 0.5637], ["H", "8f", 0.0446, 0.3584, 0.5661], ["H", "8f", 0.1046, 0.1457, 0.8899], ["H", "8f", 0.1083, 0.3542, 0.8919], ["H", "8f", 0.1725, 0.0439, 0.6273], ["H", "8f", 0.2089, 0.4522, 0.228], ["Cu", "8f", 0.0804, 0.2506, 0.2339], ["C", "8f", 0.2073, 0.1359, 0.5702], ["C", "8f", 0.2275, 0.3617, 0.3501], ["O", "8f", 0.03, 0.255, 0.4777], ["O", "8f", 0.1223, 0.2475, 0.975], ["F", "8f", 0.0738, 0.0032, 0.7276], ["F", "8f", 0.0804, 0.4956, 0.7254]], "relaxed_in": "r²SCAN+rVV10", "starting_structure": "a measured one, of the deuterated compound, from the Crystallography Open Database"}, "values": {"refractive_index_at_long_wavelengths": 1.56, "electronic_permittivity": 2.43, "refractive_index_at_589_nm": 1.57, "refractive_index_at_589_nm_by_polarisation": {"at 33° from c": 1.55, "at 38° from a": 1.58, "along b": 1.59}, "birefringence_at_long_wavelengths": 0.036, "birefringence_at_589_nm": 0.037, "abbe_number": 52, "onset_of_direct_absorption_at_1_per_μm_eV": 4.25, "onset_above_band_gap_eV": 0.05, "onset_of_direct_absorption_at_10_per_μm_eV": 6.97, "direct_absorption_at_589_nm_per_μm": 0, "efficiency_of_an_ideal_solar_cell_0.5_μm_thick_by_direct_absorption_percent": 0.0}, "ground_state": {"method": "r²SCAN+rVV10", "program": "dft", "energy_above_hull_meV_per_atom": 156, "magnetic_order": "antiferromagnetic"}, "notes_on_the_results": {"notes": ["Every transition is moved up by 2.73 eV, which makes the least direct gap 4.20 eV, as in HSE06. That is also its band gap.", "The transition across r²SCAN+rVV10's least direct gap, at the zone-boundary point k = (1, 0, −0.5), is forbidden or nearly so: its Kane energy 2|p|²/m is under 0.01 eV. No transition at that point up to 3.0 eV higher has a mean Kane energy of 1 eV.", "Some polarisation reaches 1 per μm at 4.22 eV, but from 4.55 to 4.86 eV none does, and only at 5.19 eV do they all. The first polarisation lies at 46° from a and the last at 14° from a, 60° apart. In between, the strongest absorption falls back to 0.00 per μm, at 4.68 eV.", "Up to 11 eV, the mean ε₂, smoothed by 0.1 eV, has 5 peaks, of which the lowest in energy and the most prominent are 0.22 at 5.3 eV, 3.1 at 7.3 eV, 3.9 at 8.4 eV and 1.0 at 10.1 eV.", "The shift exceeds the gap that it corrects, so the strength of the absorption near the edge is uncertain. Where that absorption is strong, the index is uncertain too, even at long wavelengths. In a magnet one shift for all transitions is crude, and those within an ion's own shell, which colour many such crystals, are missing.", "A weaker band lies below the main absorption, and the onset at 1 per μm may be either's.", "The remaining notes are on the crystal's structure and ground state.", "Its volume ends 8% smaller than in the measured structure from which it began. The calculation leaves out thermal and zero-point expansion."]}, "run_times": {"this_property": ["HSE06 single point with band energies (56 atoms, 15 k-points, bands at 6 k-points, spin-polarised): 81 s on 16 vCPUs (AMD EPYC).", "r²SCAN+rVV10 single point with independent-particle optics (56 atoms, 75 k-points, 255 bands, k·p interpolation between the k-points, spin-polarised): 2.3 min on 16 vCPUs (AMD EPYC).", "r²SCAN+rVV10 single point with independent-particle optics (56 atoms, 75 k-points, 1 k-point for the optics, 66 empty bands, spin-polarised): 1.9 min on 16 vCPUs (AMD EPYC).", "Together these used 88 vCPU-minutes."]}}